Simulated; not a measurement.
{"formula": "PdZrF6", "space_group": "P-31c", "property": "relaxed structure and formation energy", "method": {"name": "r²SCAN", "program": "dft", "known_error": "On oxides and halides in our tests, it missed measured formation enthalpies by 0.07 eV per atom and volumes by 1% on average. Its competing phases and elements may have used any of our builds. Put on one zero, their energies agreed within 0.13 meV per atom in nine of ten, but about one magnetic run in fifty ended in another state."}, "notes": ["A learned potential took the relaxation's first steps, and DFT finished it. No distortion of lower symmetry was looked for, except any that an order of spins or orbitals brings, so the crystal may be unstable against one.", "The hull is built from a list of measured and predicted phases of these elements, in the same method. Most of those were relaxed by a learned potential and then loosely by DFT, which in a few left the potential's cell as it was.", "In our tests the cohesive energies of 22 transition metals missed by 0.4 eV per atom on average, and a compound carries its elements' errors in proportion.", "The formation energy is relative to fcc Pd (ferromagnetic in r²SCAN, unlike the real metal; the moments lower that metal by about 10 meV per Pd atom), ω-Zr (lower in r²SCAN than its usual form) and F₂ molecules.", "Its gap is called direct or indirect in the zone of the magnetic cell, which is twice as large as the crystal's primitive cell and folds its bands.", "r²SCAN can choose the wrong magnetic order, or give one to a crystal that really has none."], "caution": "Some of these results are doubtful; see the notes after them.", "structure": {"cell": {"a": 5.169, "c": 10.053}, "sites": [["Pd", "2c", "1/3", "2/3", 0.25], ["Zr", "2b", 0, 0, 0], ["F", "12i", 0.0135, 0.3226, 0.1181]], "relaxed_in": "r²SCAN", "before_relaxation": {"source": "a calculated one from the Alexandria database", "space_group": "P-31c", "cell": {"a": 5.318, "c": 10.137}, "sites": [["Pd", "2c", "1/3", "2/3", 0.25], ["Zr", "2b", 0, 0, 0], ["F", "12i", 0.0231, 0.3234, 0.118]]}}, "values": {"formation_energy_eV_per_atom": -3.011, "energy_above_hull_meV_per_atom": 47, "cohesive_energy_eV_per_atom": 4.89, "band_gap_eV": 2.55, "gap_is_direct": true, "least_direct_gap_eV": 2.55, "density_g_per_cm3": 4.45, "volume_Å3_per_atom": 14.54, "magnetic_order": "antiferromagnetic", "kind_of_order_is_decided_in_this_method": true, "net_moment_μB_per_formula_unit": 0.0, "dimensions_of_bonding": 3, "is_polar": false, "nearest_neighbours_Å": {"Zr–F": 2.02, "Pd–F": 2.17}, "neighbours": {"Pd": "6 F at 2.17 Å [PdF₆ octahedron, angles 87 to 98°]", "Zr": "6 F at 2.02 Å [ZrF₆ octahedron]", "F": "1 Zr at 2.02 Å and 1 Pd at 2.17 Å (Zr–F–Pd 137°)"}, "shortest_distances_of_other_pairs_Å": {"Pd–Zr": 3.9}, "lowest_mixture_of_other_formulas": [{"formula": "ZrF4", "space_group": "P2_1/c", "share_of_atoms": 0.625, "formation_energy_eV_per_atom": -4.045, "structure_is_from": "the Materials Project"}, {"formula": "PdF2", "space_group": "Pa-3", "share_of_atoms": 0.375, "formation_energy_eV_per_atom": -1.412, "structure_is_from": "the Materials Project"}], "energy_above_that_mixture_meV_per_atom": 47}, "notes_on_the_results": {"notes": ["Through its 6 F, Pd shares corners with 6 Zr. Through its 6 F, Zr shares corners with 6 Pd.", "Another structure of this formula, one from the Materials Project in space group R-3, lies 7 meV per atom below the crystal. That structure has a formation energy of −3.017 eV per atom and 15.3 Å³ per atom, and is listed with 8 atoms in its primitive cell. On its own mesh of k-points, that structure's gap is 2.3 eV in r²SCAN (a full calculation may find another magnetic order, and a gap that differs by about 1 eV). The Materials Project or the COD lists a sample in that space group.", "The PdF₂ in the mixture lies 2 meV per atom below its usual form, which is in space group P4_2/mnm (COD 2310524).", "Without a U, the gap in r²SCAN of a compound with moments on an open d shell can be several times too narrow."]}, "run_times": {"relaxation_and_ground_state": ["The learned potential PET-MAD, first guess at the structure, which DFT may not use (16 atoms): 12 s on 4 vCPUs (AMD EPYC).", "r²SCAN single point, 7 runs: from 5 s (16 atoms, 32 k-points, light settings) to 17 s (32 atoms, 16 k-points, spin-polarised, light settings) on 4 vCPUs (AMD EPYC), summing to 73 s.", "r²SCAN single point, 4 runs (spin-polarised): from 7 s (16 atoms, 196 k-points) to 47 s (32 atoms, 128 k-points) on 16 vCPUs (AMD EPYC), summing to 75 s.", "r²SCAN relaxation (16 atoms, 48 k-points, spin-polarised, 5 steps): 9 s on 16 vCPUs (AMD EPYC).", "r²SCAN single point with band energies, 2 runs (32 atoms, 128 k-points, spin-polarised): 56 s (bands at 42 k-points) and 87 s (bands at 76 k-points) on 16 vCPUs (AMD EPYC).", "Together these used 66 vCPU-minutes."]}}